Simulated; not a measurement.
{"formula": "V6AuGa", "space_group": "C2/m", "property": "Mössbauer parameters", "of": {"nucleus": "197Au"}, "method": {"name": "r²SCAN", "program": "dft", "known_error": "Those of linear gold(I) were 11 to 38% too small, and those of square-planar gold(III) up to 1.9 mm/s off, most of all where the measured one is near zero. These runs use the DFT code's usual PAW data, as the ground state did."}, "notes": ["The hyperfine field rests on the calculated magnetic order, leaves out its orbital and dipolar parts, which can be as large, and isn't given as a value. It has hardly been tested at this nucleus, and may be several times off.", "Spin–orbit coupling is left out, which can move the gradients at and beside Au. In our tests it moved some heavy elements' by next to nothing, and Bi's in Bi₂Se₃ by over half.", "The gradients are those of the magnetic state, whose order, uneven filling of the orbitals or slight distortion can give a site a gradient or an asymmetry that the structure's symmetry forbids.", "The line was fitted to shifts from −1.47 to +2.45 mm/s, so one outside that range may be further off.", "The remaining notes are on the crystal's structure and ground state.", "r²SCAN can give a metal moments that are too large, or that the real one lacks, and can choose the wrong order."], "caution": "The crystal's structure or ground state is in some doubt; see the notes after the results.", "structure": {"cell": {"a": 5.307, "b": 8.751, "c": 5.078, "beta": 107.97}, "sites": [["V", "2a", 0, 0, 0], ["V", "2c", 0, 0, 0.5], ["V", "8j", 0.2484, 0.2506, 0.7428], ["Au", "2b", 0, 0.5, 0], ["Ga", "2d", 0, 0.5, 0.5]], "relaxed_in": "r²SCAN", "starting_structure": "a calculated one from the Alexandria database"}, "values": {"sites": {"Au": {"isomer_shift_mm_per_s": null, "quadrupole_splitting_mm_per_s": 1.4, "Vzz_1e21_V_per_m2": 13.2, "asymmetry": 0.04, "Vzz_axis": "along c (towards a neighbouring Ga)", "contact_hyperfine_field_T": null}}}, "ground_state": {"method": "r²SCAN", "program": "dft", "energy_above_hull_meV_per_atom": 102, "magnetic_order": "ferrimagnetic", "kind_of_order_is_decided_in_this_method": false}, "notes_on_the_results": {"notes": ["The parameters are for atoms at rest. Velocities are for the γ ray of 77.3 keV. The splitting has the sign of eQVzz, for the ground level's tabulated quadrupole moment Q of +547 mb (Stone, IAEA, INDC(NDS)-0833, 2021).", "At Au the isomer shift comes out as +4.90 mm/s.", "At Au the calculation gives a contact hyperfine field of −14.0 T, counted as positive along the crystal's net spin moment.", "By Löwdin's projections in the DFT code, Au's d orbitals hold 9.45 electrons, and dxy + dx²−y² − (dxz + dyz)/2 − dz² is −0.02, with z along the axis of Vzz. These counts move charge from anions to cations, so they compare only between sites with like neighbours, and to about 0.03 electron. A positive imbalance makes Vzz more positive, but uneven p orbitals, which aren't counted, often outweigh it.", "The isomer shift is against a source in Pt, from the density at the nucleus by a straight line that is fitted to the measured shifts of 12 sites. It misses those by nearly a fifth of their range, so the shift isn't given as a value.", "The remaining notes are on the crystal's structure and ground state.", "Another structure of this formula, one from OQMD in space group Pm-3, lies 86 meV per atom below the crystal.", "The magnetic order is undecided, since the lowest states are too close to rank with confidence.", "In its magnetic order, a distortion shifts atoms by up to 0.02 Å, which is averaged out in the structure that is given."]}, "run_times": {"this_property": ["r²SCAN single point with electric field gradients (8 atoms, 3,750 k-points, spin-polarised): 6.9 min on 16 vCPUs (Intel Xeon).", "r²SCAN single point with electric field gradients on a coarser k-mesh as a check (8 atoms, 1,728 k-points, spin-polarised): 5.4 min on 16 vCPUs (Intel Xeon).", "r²SCAN single point (8 atoms, 768 k-points, spin-polarised): 1.8 min on 16 vCPUs (Intel Xeon).", "Together these used 3.7 vCPU-hours."]}}